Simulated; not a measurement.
{"formula": "TaPdPt4", "space_group": "C2/m", "property": "electric field gradients and quadrupole couplings", "method": {"name": "r²SCAN", "program": "our DFT code", "known_error": "These runs use's own PAW data, which differ from the ground state's."}, "notes": ["The gradients are for atoms at rest. Vzz is the tensor's principal value of largest size. A coupling is the size of eQVzz/h, for the isotope's tabulated quadrupole moment Q (Stone, IAEA, INDC(NDS)-0833, 2021). A site's number counts its element's sites in the structure's order.", "Spin–orbit coupling is left out, which can move the gradients at and beside Ta and Pt. In our tests it moved some heavy elements' by next to nothing, and Bi's in Bi₂Se₃ by over half."], "caution": "Some of these results are doubtful; see the notes after them.", "values": {"sites": {"Ta": {"Vzz_1e21_V_per_m2": 10.8, "asymmetry": 0.43, "isotope": "181Ta", "quadrupole_coupling_size_MHz": 824, "highest_NQR_line_MHz": 173}, "Pd": {"Vzz_1e21_V_per_m2": 7.93, "asymmetry": 0.06, "isotope": "105Pd", "quadrupole_coupling_size_MHz": 127, "highest_NQR_line_MHz": 37.9}, "Pt1": {"Vzz_1e21_V_per_m2": -5.12, "asymmetry": 0.15, "Vzz_axis": "at 26° to its shortest bond (to Pt)"}, "Pt2": {"Vzz_1e21_V_per_m2": -10.0, "asymmetry": 0.19, "Vzz_axis": "at 88° to its shortest bond (to Ta)"}}}, "structure": {"cell": {"a": 9.008, "b": 3.889, "c": 5.597, "beta": 109.03}, "sites": [["Ta", "2a", 0, 0, 0], ["Pd", "2c", 0, 0, 0.5], ["Pt", "4i", 0.3349, 0, 0.1676], ["Pt", "4i", 0.3413, 0, 0.6756]], "relaxed_in": "r²SCAN", "starting_structure": "a calculated one from the Alexandria database"}, "ground_state": {"method": "r²SCAN", "program": "our DFT code", "energy_above_hull_meV_per_atom": 15, "magnetic_order": "none"}, "notes_on_the_results": {"notes": ["By Löwdin's projections in our DFT code, Pt1's d orbitals hold 8.95 electrons, and dxy + dx²−y² − (dxz + dyz)/2 − dz² is −0.02, with z along the axis of Vzz; Pt2's d orbitals hold 8.99 electrons, and dxy + dx²−y² − (dxz + dyz)/2 − dz² is −0.04, with z along the axis of Vzz. These counts move charge from anions to cations, so they compare only between sites with like neighbours, and to about 0.03 electron. A positive imbalance makes Vzz more positive, but uneven p orbitals, which aren't counted, often outweigh it.", "The gradient at Pd, Pt1 and Pt2 is what is left of large parts that cancel. In our repeats of gradients over 0.3 × 10²¹ V/m² that passed our other checks, our DFT code's and VASP's sizes differed by over a quarter at 3 of 36 sites of Pd.", "At Ta and Pd, a coarser mesh of k-points may change the gradient by up to a quarter, or by 0.04 × 10²¹ V/m² where it is small.", "We haven't compared a gradient at Pt1 and Pt2 with measurement, so the known error doesn't cover it."]}, "run_times": {"this_property": ["Our DFT code, r²SCAN single point with electric field gradients (6 atoms, 4,500 k-points): 42 s on 16 vCPUs (Intel Xeon).", "Our DFT code, r²SCAN single point with electric field gradients on a coarser k-mesh as a check (6 atoms, 2,160 k-points): 92 s on 4 vCPUs (Intel Xeon).", "Our DFT code, r²SCAN single point (6 atoms, 972 k-points): 38 s on 4 vCPUs (AMD EPYC).", "Together these used 20 vCPU-minutes."]}}